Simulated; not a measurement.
{"formula": "NdRh3Si2", "space_group": "P6/mmm", "property": "Seebeck coefficient against doping and temperature", "of": {"carriers": "holes"}, "method": {"name": "Boltzmann equation at a constant relaxation time, on HSE06's bands without spin–orbit coupling, as our own script fitted them to its levels and r²SCAN's", "program": "Our DFT code and BoltzTraP2 26.3.1", "known_error": "In our tests on five undoped semimetals at 300 K, it had the wrong sign in two, and missed the measured coefficients by 8 to 79 μV/K, while it gave another, Fe₂VAl, a false gap of about 1 eV. In later tests with our DFT code on ScAs and WSi₂, whose bands overlap by over 1 eV, it had the right signs, and missed their small coefficients by up to 7 μV/K. Our only test on a doped crystal whose bands overlap by over 0.1 eV in r²SCAN was Cu₃SbSe₄, which is really a semiconductor, and there it missed measured coefficients by up to 370 μV/K. Those tests were with spin–orbit coupling."}, "notes": ["Each mass is that of one parabolic band with as many holes and the same conductivity or Seebeck coefficient. Those are of the holes alone, and count the undoped crystal's own among them.", "The values without an axis are for grains of all orientations side by side.", "While one sign of carrier conducts, the coefficient depends on how the relaxation time changes with energy, and not on its length. The second set of values has scattering in proportion to the density of states, which in doped crystals missed measurements by more, nearly always falling short, and sometimes had the wrong sign. Among undoped semimetals it had the measured sign in CoSi, NbP, NbAs, TaAs and ScAs, but on r²SCAN's bands not in Fe₂VAl.", "Doping only moves the Fermi level in the static crystal's bands, which is crude at 10²¹ per cm³. Phonon drag and polarons are left out, and whether the crystal can be so doped or so heated isn't calculated.", "The remaining notes are on the crystal's structure and ground state.", "A real form can lie above another if it is made at high pressure or temperature. DFT can also misrank two forms, as r²SCAN puts rutile above anatase, and hcp Co above bcc.", "Nd is calculated as trivalent, with its 4f electrons held in the core, so their moment and levels are left out. Its PAW file is pslibrary's, regenerated with an added f projector that was set by agreement with VASP."], "caution": "Some of these results are doubtful; see the notes after them.", "values": {"seebeck_coefficient_microvolt_per_K": null}, "structure": {"cell": {"a": 5.569, "c": 3.64}, "sites": [["Nd", "1a", 0, 0, 0], ["Rh", "3g", 0.5, 0, 0.5], ["Si", "2c", "1/3", "2/3", 0]], "relaxed_in": "r²SCAN", "starting_structure": "a calculated one from the Materials Project"}, "ground_state": {"method": "r²SCAN", "program": "our DFT code", "energy_above_hull_meV_per_atom": 42, "magnetic_order_without_4f_moments": "none"}, "notes_on_the_results": {"notes": ["The interpolation puts a band edge 50 meV beyond every calculated level, which is more than our check allows. So the figures are only a guide, and aren't counted as this crystal's values.", "The bands are r²SCAN's, corrected by a fit to HSE06's own levels at 104 k-points. Near the edges the fit misses a point that is left out of it by about 25 meV, on average.", "The bands have an overlap of 2.84 eV, against an overlap of 2.27 eV in r²SCAN. A narrow gap or an overlap can change much with the method, and these results with it. The 4f electrons of Nd are held in the core. That leaves out their moments, which would scatter the carriers, and their levels, which may lie in the gap and trap them.", "Within 0.3 eV of their top, the valence bands have maxima at a point near k = (0.36, 0.29, 0.17) (4 valleys) and at a point near k = (0.15, 0.14, 0) (6 valleys, 0.15 eV lower). Here k is in the reciprocal axes of the conventional cell. Valleys with a barrier of under 15 meV between them count as one.", "These bands leave out spin–orbit coupling, which our DFT code can't give with the PAW files that we made to hold 4f in the core. It would change the coefficient wherever it splits or moves a band's edge. In VASP's r²SCAN, the bands have an overlap of 2.29 eV with it, and an overlap of 2.08 eV without.", "BoltzTraP2 interpolated the bands from 793 k-points that symmetry leaves distinct, and misses further points in and around the overlap by about 8 meV.", "If the real crystal has a gap, even HSE06 may leave it too narrow or closed, since the structure was relaxed without one, which can move the bonds that set it.", "The undoped crystal's own electrons and holes change the coefficient by 10 μV/K or more up to 10²¹ per cm³ at 300 K, up to 10²¹ at 600 K and up to 10²¹ at 900 K, and the second set's often at heavier doping and lower temperature too. Those values, of which some even have their sign reversed, hang on the overlap, and on giving electrons and holes the same relaxation time.", "The undoped values hang on the overlap, and the coefficient above all on the assumption that electrons and holes have the same relaxation time.", "The highest power factor is sought among the dopings of 10¹⁷ to 10²¹ per cm³ that give the coefficient the carriers' own sign, and leave the Fermi level within 0.5 eV of the overlap. At 300, 600 and 900 K it is still rising at one of those limits. At 300, 600 and 900 K its coefficient is under 100 μV/K in size, so the carriers' own conduction of heat would leave a poor thermoelectric.", "The remaining notes are on the crystal's structure and ground state.", "The crystal lies 42 meV per atom above another structure of this formula, one from the Materials Project in space group Imma."]}, "run_times": {"this_property": ["Our DFT code, r²SCAN single point with band energies, 7 runs (6 atoms, 704 k-points): from 10 s (bands at 16 k-points) to 32 s (bands at 244 k-points) on 4 vCPUs (Intel Xeon), summing to 2.4 min.", "Gaussian-process model of a hybrid's correction to the bands, 5 runs: 1 s each on 4 vCPUs (AMD EPYC), summing to 5 s.", "Our DFT code, HSE06 single point with band energies, 4 runs (6 atoms, 96 k-points, light settings): from 54 s to 92 s (both of those: bands at 20 k-points) on 16 vCPUs (Intel Xeon), summing to 5.2 min.", "BoltzTraP2, band interpolation and Boltzmann transport (6 atoms, 13 bands, 793 irreducible k-points): 43 s on 4 vCPUs (AMD EPYC).", "BoltzTraP2, band interpolation and search for valleys (6 atoms, 13 bands, 793 irreducible k-points): 31 s on 4 vCPUs (AMD EPYC).", "Together these used 97 vCPU-minutes."]}}